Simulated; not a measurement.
{"formula": "V2NiRh9", "space_group": "P4/mmm", "property": "Bader charges", "method": {"name": "r²SCAN, with Bader's analysis of the density", "program": "our DFT code", "known_error": "In our tests on over 100 crystals, our DFT code's and VASP's mean charges of an element differed by 0.01 e in the median, and by about 0.3 e at most, in perchlorates, where our DFT code's match a calculation with all the electrons."}, "notes": ["Sites are numbered by element in the order of the structure's list, and are given only where an element's atoms differ by 0.05 e or more.", "A Bader charge is not an oxidation state: in a salt it's usually smaller, and in an alloy it also counts how the atoms share the space.", "Our own script averages the atoms' charges, and gives any maximum of the density on a bond between two like atoms of a non-metal or metalloid to those atoms.", "Electrons between the atoms, as in an electride, count as an atom's unless the density has a maximum there.", "The remaining notes are on the crystal's structure and ground state.", "r²SCAN can give a metal moments that are too large, or that the real one lacks, and can choose the wrong order."], "values": {"mean_charges_e": {"V": 1.3, "Ni": 0.23, "Rh": -0.31}, "charges_of_unlike_sites_e": {"Rh1": -0.16, "Rh2": -0.41, "Rh3": -0.39, "Rh4": -0.27}, "mean_basin_volumes_Å3": {"V": 9.0, "Ni": 10.6, "Rh": 14.6}}, "structure": {"cell": {"a": 3.766, "c": 11.267}, "sites": [["V", "2g", 0, 0, 0.3282], ["Ni", "1a", 0, 0, 0], ["Rh", "1c", 0.5, 0.5, 0], ["Rh", "2e", 0, 0.5, 0.5], ["Rh", "2h", 0.5, 0.5, 0.3339], ["Rh", "4i", 0, 0.5, 0.1685]], "relaxed_in": "r²SCAN", "starting_structure": "a calculated one from the Alexandria database"}, "ground_state": {"method": "r²SCAN", "program": "our DFT code", "energy_above_hull_meV_per_atom": 19, "magnetic_order": "antiferromagnetic"}, "run_times": {"this_property": ["Our DFT code, r²SCAN single point with Bader charges (24 atoms, 400 k-points, spin-polarised): 1.8 min on 16 vCPUs (AMD EPYC)."]}}